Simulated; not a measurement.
{"formula": "SrCoAsO6", "space_group": "P312", "property": "refractive index and optical absorption", "method": {"name": "r²SCAN+U by independent particles, moved to HSE06's gap, without excitons, local fields, phonons or spin–orbit coupling", "program": "dft", "known_error": "We have no test on magnets, and in our tests on 54 other crystals with direct gaps over 1.2 eV, it missed the refractive index measured below the gap by 3% on average."}, "notes": ["The onsets share the error of HSE06's gap. In our tests on 44 magnetic insulators of 3d metals, HSE06 missed the measured gap, mostly an edge of absorption, by 0.7 eV on average, and was usually too wide.", "The remaining notes are on the crystal's structure and ground state.", "In our tests on oxides, the gap in r²SCAN with a U missed measured ones by 0.5 eV on average, and was about as often too wide as too narrow.", "r²SCAN+U can choose the wrong magnetic order, or give one to a crystal that really has none."], "caution": "Some of these results are doubtful; see the notes after them.", "structure": {"cell": {"a": 4.875, "c": 5.413}, "sites": [["Sr", "1a", 0, 0, 0], ["Co", "1d", "1/3", "2/3", 0.5], ["As", "1f", "2/3", "1/3", 0.5], ["O", "6l", 0.3896, 0.0032, 0.3073]], "relaxed_in": "r²SCAN+U (U = 2.3 eV on Co)", "starting_structure": "a calculated one from the Alexandria database"}, "values": {"refractive_index_at_long_wavelengths": 2.39, "electronic_permittivity": 5.72, "refractive_index_at_589_nm": 2.88, "refractive_index_at_589_nm_by_polarisation": {"across c": 3.08, "along c": 2.43}, "birefringence_at_long_wavelengths": 0.325, "birefringence_at_589_nm": 0.662, "abbe_number": null, "onset_of_direct_absorption_at_1_per_μm_eV": 2.24, "onset_above_band_gap_eV": 0.13, "onset_of_direct_absorption_at_10_per_μm_eV": 2.44, "direct_absorption_at_589_nm_per_μm": 0, "efficiency_of_an_ideal_solar_cell_0.5_μm_thick_by_direct_absorption_percent": 16.4}, "ground_state": {"method": "r²SCAN+U", "program": "dft", "energy_above_hull_meV_per_atom": 136, "magnetic_order": "antiferromagnetic"}, "notes_on_the_results": {"notes": ["Every transition is moved up by 1.17 eV, which makes the least direct gap 2.24 eV, as in HSE06. The band gap in HSE06 is 2.11 eV, and without phonons nothing is absorbed between the two.", "The transition across r²SCAN+U's least direct gap is weak: its Kane energy 2|p|²/m is 0.09 eV, as a mean over polarisations (0.13 across c and 0.00 along c). No transition at that point up to 3.0 eV higher has a mean Kane energy of 1 eV.", "Some polarisation reaches 1 per μm at 2.24 eV, and at 2.47 eV all of them do, a spread of 0.22 eV. By axis, it is first reached at 2.24 eV across c and 2.46 eV along c.", "Up to 9 eV, the mean ε₂, smoothed by 0.1 eV, has peaks of 6.6 at 2.7 eV, 7.3 at 3.6 eV and 5.3 at 4.9 eV.", "The mean index rises by 0.6367 from 656 to 486 nm, for an Abbe number of 3.0, which doesn't count, since the crystal absorbs at or near those wavelengths.", "Sunlight (AM1.5G) offers 12.2 mA/cm² above the band gap of 2.11 eV, of which a film 500 nm thick on a mirror, with no reflection at its front, absorbs 9.9 by direct transitions. With only the radiative loss of a perfect absorber with that gap, a film's efficiency would be 16.4%. That is as uncertain as the absorption near the edge.", "The shift exceeds the gap that it corrects, so the strength of the absorption near the edge is uncertain. Where that absorption is strong, the index is uncertain too, even at long wavelengths. In a magnet one shift for all transitions is crude, and those within an ion's own shell, which colour many such crystals, are missing.", "The order of its spins splits polarisations that the given structure makes alike, so the spread of the onsets is unsure, and the birefringence may owe something to that order."]}, "run_times": {"this_property": ["HSE06 single point with band energies (18 atoms, 45 k-points, bands at 9 k-points, spin-polarised): 1.8 min on 16 vCPUs (AMD EPYC).", "r²SCAN+U single point with independent-particle optics (18 atoms, 224 k-points, 149 bands, k·p interpolation between the k-points, spin-polarised): 1.9 min on 16 vCPUs (AMD EPYC).", "r²SCAN+U single point with independent-particle optics (18 atoms, 224 k-points, 1 k-point for the optics, 43 empty bands, spin-polarised): 55 s on 16 vCPUs (AMD EPYC).", "Together these used 74 vCPU-minutes."]}}